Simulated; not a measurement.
{"formula": "La2Zn2O5", "space_group": "Pnma", "property": "band gap under pressure", "method": {"name": "r²SCAN, from cells of slightly less and more volume with the shape and atoms relaxed, at 0 K", "program": "dft", "known_error": "In our tests of r²SCAN on nine mostly stiff crystals without moments, the gap's dE/d ln V was on average 1.0 eV from the measured one and its dE/dP 7 meV per GPa, though a soft crystal's error per GPa can be many times that."}, "notes": ["The remaining notes are on the crystal's structure and ground state.", "The gap of an oxide of Zn, Cd, In or tetravalent Sn in r²SCAN is often half the real one."], "caution": "Some of these results are doubtful; see the notes after them.", "values": {"gap_slope_with_pressure_meV_per_GPa": null, "gap_slope_with_log_volume_eV": null, "least_direct_gap_slope_with_log_volume_eV": null, "hydrostatic_bulk_modulus_GPa": 122}, "structure": {"cell": {"a": 5.545, "b": 15.868, "c": 5.682}, "sites": [["La", "8d", 0.0288, 0.1133, 0.4882], ["Zn", "4a", 0, 0, 0], ["Zn", "4c", 0.0439, 0.25, 0.9487], ["O", "4c", 0.399, 0.25, 0.8775], ["O", "8d", 0.0353, 0.6415, 0.9189], ["O", "8d", 0.2143, 0.5174, 0.2878]], "relaxed_in": "r²SCAN", "starting_structure": "a calculated one from the Alexandria database"}, "ground_state": {"method": "r²SCAN", "program": "dft", "energy_above_hull_meV_per_atom": 52, "band_gap_eV": 2.27, "magnetic_order": "none"}, "notes_on_the_results": {"notes": ["With 2% less and more volume (steps of 0.02 in ln V), and the shape and atoms relaxed, the pressure changes by +2.52 and −2.37 GPa, which is a bulk modulus of 122 GPa. Each 1% of volume changes a by 0.48%, b by 0.25% and c by 0.27%.", "The r²SCAN gap changes by −96 meV when squeezed and by +65 meV when stretched. Those make no single slope. The squeezed side alone gives a dE/d ln V of 4.78 eV and the stretched side 3.27, and neither counts as a result.", "The least direct gap changes by −96 meV when squeezed and by +65 meV when stretched. Those make no single slope. The squeezed side alone gives a dE/d ln V of 4.78 eV and the stretched side 3.27, and neither counts as a result."]}, "run_times": {"this_property": ["r²SCAN relaxation in a fixed cell, 8 runs (36 atoms, 80 k-points): from 35 s (3 steps) to 80 s (6 steps) on 16 vCPUs, summing to 6.6 min.", "r²SCAN single point with band energies, 3 runs (36 atoms, 18 k-points, bands at 32 k-points): 19 to 20 s each on 16 vCPUs (Intel Xeon), summing to 58 s.", "Together these used 2.0 vCPU-hours."]}}